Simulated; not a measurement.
{"formula": "Y2NiCu", "space_group": "Amm2", "property": "electric field gradients and quadrupole couplings", "method": {"name": "r²SCAN", "program": "our DFT code", "known_error": "In our tests on 74 crystals, 83 quadrupole couplings of various elements lay typically 10% from the measured ones, and within 25% four times in five, though small ones can be far off."}, "notes": ["The gradients are for atoms at rest. Vzz is the tensor's principal value of largest size. A coupling is the size of eQVzz/h, for the isotope's tabulated quadrupole moment Q (Stone, IAEA, INDC(NDS)-0833, 2021). A site's number counts its element's sites in the structure's order.", "The gradient at Ni is less sure than the known error says. In our repeats of gradients over 0.3 × 10²¹ V/m² that passed our other checks, our DFT code's and VASP's sizes differed by over a quarter at 17 of 48 sites of Ni and 12 of 44 of Ir, against 4% of all others."], "caution": "Some of these results are doubtful; see the notes after them.", "structure": {"cell": {"a": 4.345, "b": 3.752, "c": 10.182}, "sites": [["Y", "2a", 0, 0, 0], ["Y", "2b", 0.5, 0, 0.2774], ["Ni", "2a", 0, 0, 0.7085], ["Cu", "2b", 0.5, 0, 0.569]], "relaxed_in": "r²SCAN", "starting_structure": "a guess, made by putting other elements into another crystal's structure, and relaxing or resizing it with learned potentials"}, "values": {"sites": {"Y1": {"Vzz_1e21_V_per_m2": 1.48, "asymmetry": 0.02}, "Y2": {"Vzz_1e21_V_per_m2": 3.33, "asymmetry": 0.08}, "Ni": {"Vzz_1e21_V_per_m2": -3.51, "asymmetry": 0.11, "isotope": "61Ni", "quadrupole_coupling_size_MHz": 13.8, "highest_NQR_line_MHz": 6.89}, "Cu": {"Vzz_1e21_V_per_m2": -5.04, "asymmetry": 0.34, "Vzz_axis": "along a", "isotope": "63Cu", "quadrupole_coupling_size_MHz": 26.8, "highest_NQR_line_MHz": 13.7}}}, "ground_state": {"method": "r²SCAN", "program": "our DFT code", "energy_above_hull_meV_per_atom": 5, "magnetic_order": "none"}, "notes_on_the_results": {"notes": ["By Löwdin's projections, Cu's d orbitals hold 9.69 electrons, and dxy + dx²−y² − (dxz + dyz)/2 − dz² is 0.00, with z along the axis of Vzz. These counts move charge from anions to cations, so they compare only between sites with like neighbours, and to about 0.03 electron. A positive imbalance makes Vzz more positive, but uneven p orbitals, which aren't counted, often outweigh it.", "At Y1, Y2 and Ni, a coarser mesh of k-points may change the gradient by up to a quarter, or by 0.04 × 10²¹ V/m² where it is small.", "The remaining notes are on the crystal's structure and ground state.", "Learned potentials relaxed some other structures of this formula and put them higher, and DFT didn't calculate them, so one may still be lower."]}, "run_times": {"this_property": ["Our DFT code, r²SCAN single point with electric field gradients, 2 runs (4 atoms): 25 s (4,608 k-points) and 49 s (12,160 k-points) on 16 vCPUs (AMD EPYC).", "Our DFT code, r²SCAN single point (4 atoms, 2,808 k-points): 67 s on 4 vCPUs (AMD EPYC).", "Together these used 24 vCPU-minutes."]}}